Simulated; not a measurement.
{"material": "amorphous Bi₃₄Ti₇Te₅₉ oxide", "nominal_atomic_percent": {"Bi": 12.01, "O": 64.66, "Te": 20.85, "Ti": 2.47}, "how_its_cells_were_made": "The learned potential PET-MAD-S 1.6 cooled 6 melts of about 100 atoms (starting temperature 3500 to 4100 K) at 77 to 90 K/ps, with its pressure corrected to DFT's, to 45% of their starting temperature, and then to 300 K in a few ps. VASP, in r²SCAN+rVV10 without spin, then relaxed each glass's atoms and volume at 0 K. Springs kept the hot anions from pairing. So fast a quench leaves more disorder than a real glass has, and the composition may really crystallise or unmix.", "cell": "Number 1 of 6. One cell's values scatter about the glass's.", "atoms_in_the_cell": {"Bi": 12, "O": 64, "Te": 21, "Ti": 2}, "structure": {"method": "A learned potential's quench, last relaxed in r²SCAN+rVV10 by our DFT code.", "cubic_cell_side_angstrom": 11.696, "positions_angstrom": {"Bi": [[1.61, 10.93, 0.0], [5.38, 9.87, 6.05], [2.68, 6.52, 9.91], [9.67, 9.48, 5.86], [5.13, 0.47, 0.68], [9.54, 6.28, 8.07], [7.5, 8.53, 10.54], [8.71, 2.94, 2.63], [7.14, 0.43, 8.98], [11.31, 6.27, 3.52], [9.39, 2.92, 6.81], [1.16, 0.35, 6.05]], "O": [[10.91, 4.79, 6.42], [8.22, 1.86, 0.5], [3.3, 8.16, 7.93], [10.36, 3.26, 11.35], [4.04, 6.58, 0.06], [6.48, 2.26, 3.02], [2.88, 1.71, 6.02], [3.57, 2.79, 8.69], [9.23, 9.25, 3.61], [7.24, 11.22, 11.16], [0.03, 2.33, 6.27], [8.78, 1.83, 9.5], [2.79, 10.29, 6.36], [1.23, 0.44, 3.74], [1.8, 6.39, 3.35], [1.21, 6.31, 11.63], [5.11, 8.37, 9.89], [2.72, 1.03, 10.84], [8.82, 7.12, 5.59], [11.35, 10.31, 7.44], [3.03, 11.68, 1.56], [2.71, 8.57, 10.63], [0.41, 7.13, 9.17], [8.9, 10.73, 8.8], [8.14, 4.64, 1.3], [3.15, 7.93, 5.16], [11.18, 7.88, 2.15], [8.18, 11.4, 2.13], [8.75, 9.21, 0.75], [10.48, 5.88, 11.16], [7.48, 10.24, 5.89], [5.2, 10.97, 2.61], [9.7, 11.58, 5.44], [3.76, 8.79, 1.89], [5.48, 10.34, 8.1], [8.72, 2.3, 4.85], [9.49, 4.34, 8.96], [5.22, 3.05, 5.66], [1.63, 4.14, 4.82], [6.19, 8.42, 0.67], [10.75, 1.98, 2.93], [9.61, 7.84, 9.72], [7.61, 1.19, 6.84], [5.64, 1.91, 10.29], [5.14, 0.2, 5.47], [7.64, 6.51, 11.23], [4.39, 10.41, 11.24], [1.6, 0.7, 8.37], [7.97, 7.16, 2.45], [3.17, 3.92, 10.88], [9.19, 4.86, 3.93], [4.82, 4.51, 3.15], [0.31, 0.64, 0.96], [1.41, 9.77, 2.1], [6.45, 3.68, 8.57], [11.28, 4.84, 1.97], [7.37, 6.55, 8.47], [11.34, 10.44, 10.29], [1.74, 6.15, 6.35], [11.68, 9.32, 4.59], [8.02, 4.7, 6.47], [4.79, 5.43, 9.17], [4.03, 2.58, 1.51], [5.5, 4.27, 0.04]], "Te": [[7.92, 0.49, 5.08], [6.92, 6.03, 1.19], [4.62, 1.6, 6.7], [0.92, 4.02, 6.59], [4.75, 2.67, 3.5], [11.29, 9.67, 2.76], [3.92, 9.73, 9.33], [7.85, 5.75, 4.83], [0.81, 1.73, 2.45], [8.83, 0.05, 0.41], [1.98, 2.13, 9.53], [3.82, 4.46, 0.94], [11.24, 7.65, 10.75], [10.69, 11.39, 8.83], [7.74, 9.19, 2.37], [3.39, 10.34, 2.9], [8.66, 3.44, 10.53], [6.06, 5.36, 7.78], [0.1, 4.67, 0.17], [2.85, 5.91, 4.8], [2.02, 8.57, 6.57]], "Ti": [[4.41, 8.36, 0.22], [4.97, 3.5, 9.97]]}}, "density": {"method": "The volume that VASP's r²SCAN+rVV10 gave after the learned potential's quench.", "known_error": "It was 4% from the measured density (root mean square) in 45 oxide glasses and dense films.", "g_per_cm3": 6.55}, "thermal_conductivity": {"method": "Calculated by the harmonic theory of Allen and Feldman, in r²SCAN+rVV10 without spin, by our plane-wave PAW DFT code. That relaxed the cell's atoms again at its volume, to 0.003 eV/Å, and found its force constants by perturbation theory, at 500 eV and Γ. They were interpolated to 4×4×4 wavevectors, with the long-ranged forces of the Born charges. A mode's diffusivity sums its couplings to the others by the heat flux, and we gave that sum's delta function a Gaussian's standard deviation of 0.87 meV, which is four spacings of the lower half of the modes. The modes have Bose–Einstein statistics, and the structure is frozen at every temperature. Anharmonicity, the long free paths of sound waves, any electrons' heat and a film's interfaces are left out.", "known_error": "It usually reads low, and it failed its check on films. For about 55 bulk oxide glasses at room temperature, it gave a median 0.8 of the measured value, and 0.65 to 1.1 for eight in ten. About a quarter of those were measured as diffusivities, which we multiplied by our own heat capacities. For 19 oxide and nitride films the median was 0.8 too, but that range was 0.5 to 1.6, and it predicted the changes between one laboratory's films no better than assuming none. In–Zn and In–Ga–Zn oxides read 0.45 to 0.75, and no oxide of Hf or Zr could be checked. Other temperatures are nearly unchecked, and the cold values can be much lower still, as Si₃N₄'s was at 100 K.", "at_300_k_w_per_m_k": 0.497, "along_x_y_and_z_at_300_k_w_per_m_k": [0.46, 0.514, 0.516], "by_temperature_w_per_m_k": {"100 K": 0.286, "150 K": 0.368, "200 K": 0.426, "250 K": 0.467, "300 K": 0.497, "400 K": 0.533, "500 K": 0.554, "600 K": 0.566}}, "dielectric_response": {"method": "Perturbation theory in r²SCAN+rVV10 by our DFT code, on a shifted 2×2×2 mesh, with the ions' part from the harmonic modes at Γ. One soft mode can dominate that part in a cell.", "known_error": "These weren't themselves checked against measurements. In 356 oxide cells both constants were a median 2% above those of a method in VASP, whose static constant erred by about 25% against measured oxides. That one was 1.6 to 1.8 times too high for five of nine films with much La or Zr, and only 0.4 to 0.6 of the four highest measured constants, those of Nb₂O₅, SrTa₂O₆, LaLuO₃ and a bismuth borate.", "electronic_dielectric_constant": 4.78, "static_dielectric_constant": 27.5, "mean_born_charges_e": {"Bi": 4.55, "O": -2.29, "Te": 3.95, "Ti": 4.66}}, "run_times": ["r²SCAN+rVV10 relaxation, perturbation theory with a field and Allen–Feldman sums in our DFT code (99 atoms): 793 s on 16 vCPUs (AMD EPYC)."]}